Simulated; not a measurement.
{"formula": "CaYIrGa", "space_group": "Amm2", "property": "orbital make-up of the electronic states", "method": {"name": "r²SCAN, with Löwdin's projections of the states", "program": "our DFT code", "known_error": "In our tests on 61 crystals, our DFT code and VASP agreed within 0.05 eV on a centre and 1 point on a share nine times in ten, but another choice of orbitals often changes a share by 10 to 60% of itself, and typically moves a centre by 0.1 eV, or by 0.3 for an early metal's d and 0.7 for a metal's p."}, "notes": ["Our DFT code projects the states on free atoms' orbitals, made orthogonal by Löwdin's method, and our own script averages over energy, so counts and shares are approximate.", "A shell's centre is the mean energy of the middle 80% of its filled states, over all its element's atoms, and its marks are the means around their 10% and 90% points. Its count includes its share of the bonds, so a formally empty shell has one too.", "Energies are from the Fermi level, and states are counted down to −12 eV, or −17 for Y 4d, Ga 4s and Ga 4p. A shell may have gaps between its marks, so its centre is a mean and needn't be a level. Weight in a distant band can pull a mark far out, and the centre too.", "Densities of states are of both spins, and are converged to about 5%, except beside narrow peaks and in dips. Those at the Fermi level are averaged over about 0.1 eV, so beside a steep edge they take in its tail.", "The rest of the states lies in shells that aren't named, such as most elements' outer s, or in no orbital, as between the atoms. Most metals' empty p shells aren't projected on, so their neighbours' counts and shares take in part of that weight.", "The empty d shell of Ca is projected on for the shares, and not for the counts.", "The d shells of Ca and Y are wide enough to take in part of the neighbours' states, so their weight in the filled states and at the Fermi level can be too high.", "These states are calculated without spin–orbit coupling, which would split Ir 5d."], "values": {"filled_shells": {"Y 4d": {"electrons_per_atom": 2.0, "centre_eV": -2.2, "lower_mark_eV": -4.8, "upper_mark_eV": -0.3}, "Ir 5d": {"electrons_per_atom": 8.3, "centre_eV": -2.43, "lower_mark_eV": -3.4, "upper_mark_eV": -1.4}, "Ga 4s": {"electrons_per_atom": 1.4, "centre_eV": -6.54, "lower_mark_eV": -7.8, "upper_mark_eV": -2.2}, "Ga 4p": {"electrons_per_atom": 2.6, "centre_eV": -2.35, "lower_mark_eV": -4.2, "upper_mark_eV": -0.4}}, "states_at_the_fermi_level_per_eV_per_atom": 0.64, "mean_states_per_eV_per_atom_in_ranges_from_the_fermi_level": {"−1.5 to 0 eV": 0.51, "−0.3 to 0 eV": 0.61, "0 to 0.3 eV": 0.64, "0 to 1.5 eV": 0.7}, "shares_at_the_fermi_level_percent": {"Y 4d": 29, "Ga 4p": 25, "Ca 3d": 17, "Ir 5d": 13, "Ga 4s": 1, "the rest": 16}, "states_at_the_fermi_level_per_eV_per_atom_of_its_element": {"Ca 3d": 0.42, "Y 4d": 0.73, "Ir 5d": 0.33, "Ga 4s": 0.028, "Ga 4p": 0.64}}, "structure": {"cell": {"a": 4.034, "b": 4.105, "c": 11.208}, "sites": [["Ca", "2a", 0, 0, 0], ["Y", "2b", 0.5, 0, 0.2886], ["Ir", "2a", 0, 0, 0.7232], ["Ga", "2b", 0.5, 0, 0.5883]], "relaxed_in": "r²SCAN", "starting_structure": "a calculated one from the Alexandria database"}, "ground_state": {"method": "r²SCAN", "program": "our DFT code", "energy_above_hull_meV_per_atom": 70, "magnetic_order": "none"}, "notes_on_the_results": {"notes": ["Within 1.5 eV of the Fermi level the density of states, per eV and atom and averaged over about 0.1 eV, is highest (0.90) at +0.70 eV. Within 1.5 eV of the Fermi level it is lowest (0.25) at −1.35 eV."]}, "run_times": {"this_property": ["Our DFT code, r²SCAN single point with density of states, 2 runs (4 atoms, 9×9×9 k-mesh, 4,624-point k-mesh for the density of states): 23 to 27 s each on 16 vCPUs (AMD EPYC).", "Of these, the runs added for the analysis of the shells (methods run: r²SCAN) used 6.1 vCPU-minutes.", "Of these, the runs added for the analysis of the Fermi level (methods run: r²SCAN) used 7.2 vCPU-minutes.", "A calculation may also rest on runs that weren't added for it."]}}